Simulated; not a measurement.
{"formula": "LaZn3Ge2", "space_group": "C2/m", "property": "relaxed structure and formation energy", "method": {"name": "r²SCAN", "program": "dft", "known_error": "On alloys and other crystals with few anions or none in our tests, it missed measured formation enthalpies by 0.05 eV per atom and volumes by 1.5% on average. Its competing phases and elements may have used any of our builds. Put on one zero, their energies agreed within 0.13 meV per atom in nine of ten, but about one magnetic run in fifty ended in another state."}, "notes": ["A learned potential took the relaxation's first steps, and DFT finished it. No distortion of lower symmetry was looked for, except any that an order of spins or orbitals brings, so the crystal may be unstable against one.", "The hull is built from a list of measured and predicted phases of these elements, in the same method. Most of those were relaxed by a learned potential and then loosely by DFT, which in a few left the potential's cell as it was.", "The states at the Fermi level are averaged over about 0.1 eV.", "A label such as Zn1 counts that element's sites, in the structure's order.", "The formation energy is relative to double hcp La, hcp Zn and diamond Ge.", "Our list of phases has no other structure of this formula, so none was compared."], "values": {"formation_energy_eV_per_atom": -0.356, "energy_above_hull_meV_per_atom": 114, "cohesive_energy_eV_per_atom": 3.04, "band_gap_eV": 0.0, "states_at_fermi_level_per_eV_per_atom": 0.34, "unenhanced_sommerfeld_coefficient_mJ_per_K2_per_mol_of_atoms": 0.81, "density_g_per_cm3": 6.92, "volume_Å3_per_atom": 19.21, "magnetic_order": "none", "dimensions_of_bonding": 3, "is_polar": false, "nearest_neighbours_Å": {"Zn–Ge": 2.54, "La–Ge": 3.12}, "neighbours": {"La": "7 Ge at 3.12 to 3.35 Å and 7 Zn at 3.38 to 3.66 Å", "Zn1": "3 Ge (2 at 2.56 and 1 at 2.60 Å), 7 Zn at 2.60 to 2.98 Å and 2 La at 3.43 and 3.66 Å", "Zn2": "4 Ge (1 at 2.54, 1 at 2.59 and 2 at 2.75 Å), 5 Zn (1 at 2.70, 2 at 2.75 and 2 at 2.98 Å) and 3 La (2 at 3.52 and 1 at 3.54 Å)", "Zn3": "3 Ge (1 at 2.56 and 2 at 2.65 Å), 6 Zn at 2.70 to 3.03 Å and 2 La at 3.38 Å", "Ge1": "6 Zn at 2.54 to 2.75 Å and 3 La (2 at 3.12 and 1 at 3.24 Å)", "Ge2": "4 Zn (3 at 2.56 and 1 at 2.59 Å), 1 Ge at 2.59 Å and 4 La (2 at 3.20 and 2 at 3.35 Å)"}, "lowest_mixture_of_other_formulas": [{"formula": "La2Zn6Ge3", "space_group": "P-62m", "share_of_atoms": 0.917, "formation_energy_eV_per_atom": -0.513, "structure_is_from": "the Materials Project"}, {"formula": "Ge", "share_of_atoms": 0.083}], "energy_above_that_mixture_meV_per_atom": 114}, "structure": {"cell": {"a": 16.181, "b": 4.139, "c": 7.701, "beta": 116.66}, "sites": [["La", "4i", 0.1445, 0, 0.0527], ["Zn", "4i", 0.0444, 0, 0.3949], ["Zn", "4i", 0.3124, 0, 0.5457], ["Zn", "4i", 0.4048, 0, 0.3285], ["Ge", "4i", 0.2032, 0, 0.702], ["Ge", "4i", 0.4814, 0, 0.8181]], "relaxed_in": "r²SCAN", "before_relaxation": {"source": "a calculated one from the Alexandria database", "space_group": "C2/m", "cell": {"a": 16.279, "b": 4.215, "c": 7.733, "beta": 117.25}, "sites": [["La", "4i", 0.1435, 0, 0.0545], ["Zn", "4i", 0.0447, 0, 0.3941], ["Zn", "4i", 0.3109, 0, 0.5446], ["Zn", "4i", 0.3991, 0, 0.3161], ["Ge", "4i", 0.2048, 0, 0.711], ["Ge", "4i", 0.4817, 0, 0.8182]]}}, "notes_on_the_results": {"notes": ["No lower state came from starting with parallel or opposed spins."]}, "run_times": {"relaxation_and_ground_state": ["The learned potential PET-MAD, first guess at the structure, which DFT may not use (12 atoms): 11 s on 4 vCPUs (AMD EPYC).", "r²SCAN single point, 3 runs (12 atoms): from 22 s (160 k-points, light settings) to 32 s (48 k-points, spin-polarised) on 4 vCPUs (Intel Xeon), summing to 77 s.", "r²SCAN single point, 10 runs: from 8 s (12 atoms, 240 k-points, light settings) to 60 s (24 atoms, 120 k-points, spin-polarised, light settings) on 16 vCPUs (Intel Xeon), summing to 4.1 min.", "r²SCAN relaxation (12 atoms, 200 k-points, 7 steps): 24 s on 16 vCPUs (Intel Xeon).", "r²SCAN single point with band energies (12 atoms, 200 k-points, bands at 282 k-points): 28 s on 16 vCPUs (Intel Xeon).", "Together these used 86 vCPU-minutes."]}}